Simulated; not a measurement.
{"formula": "Mn2FeRu", "space_group": "F-43m", "property": "magnetic ground state among collinear orders", "method": {"name": "r²SCAN", "program": "dft", "known_error": "On metals of V to Ni other than oxides and halides in our tests, it told rightly whether a magnet has a net moment or is an antiferromagnet in 82 of 96, made strong magnets' net moments 14% too large on average, and gave moments to 13 of 22 that have no magnetic order. Its competing phases and elements may have used any of our builds. Put on one zero, their energies agreed within 0.13 meV per atom in nine of ten, but about one magnetic run in fifty ended in another state."}, "notes": ["The moments are spins alone, and a site's is that within a sphere whose radius is about 0.4 of its atom's shortest bond.", "A label such as Mn1 counts that element's sites, in the structure's order.", "r²SCAN puts the magnetic metals Cr, Fe and Co too low in energy beside many of their compounds, so one that has been made can seem unstable, most of all where that element is among its competing phases.", "Plain r²SCAN's moments in the antiferromagnetic metals that we tested were about right where the measured ones are large, but 1 to 2 μB too high where those are about 2 μB or less. Plain r²SCAN also gives moments, small or large, to many metals that have no magnetic order.", "r²SCAN's large moments on Mn made several metals' volumes over 5% too large in our tests."], "caution": "Some of these results are doubtful; see the notes after them.", "values": {"magnetic_order": "antiferromagnetic", "kind_of_order_is_decided_in_this_method": true, "net_moment_μB_per_formula_unit": 0.0, "site_moments_μB": {"Mn1": [3.61, -3.61], "Mn2": [3.72, -3.72], "Fe": [3.07, -3.07], "Ru": [0.25, -0.25]}, "list_of_orders": [{"order": "the ground state's order (spins opposed in 1/4 of the Mn1–Mn2 pairs at 2.65 Å and 1/4 of the Fe–Mn2 pairs at 2.65 Å)", "energy_meV_per_magnetic_atom": -150}, {"order": "spins opposed in half of the Mn1–Mn2 pairs at 2.65 Å and half of the Fe–Mn2 pairs at 2.65 Å", "energy_meV_per_magnetic_atom": -135}, {"order": "spins opposed in all of the Mn1–Mn2 pairs at 2.65 Å and none of the Fe–Mn2 pairs at 2.65 Å", "energy_meV_per_magnetic_atom": -128}, {"order": "parallel spins", "energy_meV_per_magnetic_atom": 0}, {"order": "Fe opposed to Mn (spins opposed in none of the Mn1–Mn2 pairs at 2.65 Å and all of the Fe–Mn2 pairs at 2.65 Å)", "energy_meV_per_magnetic_atom": 32}]}, "structure": {"cell": {"a": 6.017}, "sites": [["Mn", "4a", 0, 0, 0], ["Mn", "4c", 0.25, 0.25, 0.25], ["Fe", "4b", 0.5, 0.5, 0.5], ["Ru", "4d", 0.75, 0.75, 0.75]], "relaxed_in": "r²SCAN", "starting_structure": "a calculated one from the Alexandria database"}, "ground_state": {"method": "r²SCAN", "program": "dft", "energy_above_hull_meV_per_atom": 108}, "notes_on_the_results": {"notes": ["By their coarse meshes of k-points, the list's energies can be several meV off.", "The crystal's relaxation moved far from the starting structure.", "The crystal's relaxation began in space group I-4m2 with 4 atoms in the primitive cell, and ended within 0.03 Å of the higher symmetry of space group F-43m.", "Spins are opposed in 1/4 of the Fe–Mn2 pairs at 2.61 Å and in 1/4 of the Mn1–Mn2 pairs at 2.61 Å.", "This is the lowest state found from 16 collinear starts. The list's distances and energies, per Mn or Fe atom, are from rougher runs with fewer k-points, on the structure relaxed from parallel spins. With the two compared states relaxed and with the full k-points, this state lies 175 meV per Mn or Fe atom below parallel spins. The list leaves out further states, from −121 up.", "In its magnetic order, a distortion strains the crystal by up to 1.8% and shifts atoms by up to 0.03 Å, which is averaged out in the structure that is given."]}}